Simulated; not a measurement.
{"formula": "AgZn3(CO3)4", "space_group": "C2", "property": "lattice thermal conductivity", "of": {"temperature_K": 600}, "method": {"name": "the phonons' Boltzmann equation with three-phonon, four-phonon and isotope scattering but none by spins, and wave-like tunnelling between branches, on forces from r²SCAN", "program": "The DFT code, phono3py 4.13 and FourPhonon 1.3, with our own scripts for the force constants", "known_error": "In our test of r²SCAN near 300 K on 7 crystals with such strongly damped phonons, it was typically a factor of 1.4 from the measured value, and mostly too low. None of those was a metal or a magnet, or held hydrogen."}, "notes": ["The crystal is taken as perfectly ordered, and any mixing of its elements on one kind of site, as in a solid solution, would usually lower the conductivity, and greatly if their masses differ widely.", "The conductivity is a mean over directions, for the perfect lattice as it is at 0 K, whether or not that survives to this temperature.", "The forces are those of the antiferromagnetic state that was calculated, at 0 K. Heat that the spins carry is left out, and so is their scattering of phonons. That scattering would lower the lattice's part, above all where the spins are disordered. In our test at 300 K, MnF₂, MnO and MnTe, and NiO and Fe₂O₃ with a U, came out at 0.7 to 1.4 times their measured conductivities, but Cr₂O₃ at 3.4 times.", "The strongest bonds set the cubic forces' share, which says little of a loosely held atom.", "The carriers' medians are weighted by the heat that each mode carries, and that of the free path needn't be the product of the other two. These medians follow whichever modes still carry the heat, so more scattering can raise them.", "Branches are counted from the lowest at each wavevector.", "The phonons' mesh has 350 wavevectors, and a listed mode's share of the heat is that of all its equivalent wavevectors together. The modes nearest Γ also stand for the longer waves that the mesh misses, so their shares, and those of the lowest frequencies, depend on the mesh. The four-phonon rates are sampled at random, so the lifetime and share of a mode that is scattered mostly that way can be far off.", "Tunnelling between branches is in the conductivity, and is left out of the shares of the heat and of the medians.", "An element's sites are numbered in the order in which the structure lists them.", "The heat capacity and the diffusivity too are the vibrations' alone.", "Wavevectors q are in the reciprocal axes of the conventional cell.", "The remaining notes are on the crystal's structure and ground state.", "r²SCAN can choose the wrong magnetic order, or give one to a crystal that really has none."], "caution": "Some of these results are doubtful; see the notes after them.", "values": {"conductivity_W_per_m_K": 1.4, "conductivity_by_axis_W_per_m_K": {"a": 1.4, "b": 1.3, "c": 1.6}, "principal_conductivities_W_per_m_K": [1.2, 1.3, 1.7], "isotopically_pure_conductivity_W_per_m_K": 1.4, "conductivity_in_100_nm_grains_W_per_m_K": 1.3, "conductivity_by_axis_within_one_100_nm_grain_W_per_m_K": {"a": 1.3, "b": 1.2, "c": 1.5}, "frequency_below_which_heat_is_carried_in_100_nm_grains_cm-1": {"50%": 56, "90%": 191}, "percent_of_heat_by_the_lowest_three_branches_in_100_nm_grains": 73, "lattice_thermal_diffusivity_mm2_per_s": 0.41, "isochoric_heat_capacity_MJ_per_m3_K": 3.4, "heat_carriers": {"median_free_path_nm": 7.6, "median_speed_km_per_s": 2.8, "median_lifetime_ps": 2.3, "percent_of_heat_capacity_that_carries_half_the_heat": 0.38}, "frequency_below_which_heat_is_carried_cm-1": {"50%": 52, "90%": 176}, "percent_of_heat_by_frequency_cm-1": {"0 to 50": 45, "50 to 100": 34, "100 to 150": 9, "150 to 200": 5, "200 to 250": 2, "250 to 300": 2, "over 300": 4}, "percent_of_heat_by_branch": {"1": 31, "2": 28, "3": 17, "4": 2, "5": 3, "6": 2, "7 to 60": 17}, "modes_that_carry_the_most_heat": [{"branch": 1, "at": "q = (0, 0, 1/7)", "equivalent_wavevectors": 2, "frequency_cm-1": 23, "speed_km_per_s": 3.0, "lifetime_ps": 22, "percent_of_heat": 5.5}, {"branch": 2, "at": "q = (0, 0, 1/7)", "equivalent_wavevectors": 2, "frequency_cm-1": 28, "speed_km_per_s": 3.2, "lifetime_ps": 17, "percent_of_heat": 4.7}, {"branch": 1, "at": "q = (1/5, 1/5, 0)", "equivalent_wavevectors": 4, "frequency_cm-1": 33, "speed_km_per_s": 2.8, "lifetime_ps": 11, "percent_of_heat": 4.2}, {"branch": 3, "at": "q = (1/5, 0, 0)", "equivalent_wavevectors": 2, "frequency_cm-1": 51, "speed_km_per_s": 5.1, "lifetime_ps": 4.5, "percent_of_heat": 3.6}, {"branch": 2, "at": "q = (1/5, 1/5, 0)", "equivalent_wavevectors": 4, "frequency_cm-1": 38, "speed_km_per_s": 2.9, "lifetime_ps": 9.1, "percent_of_heat": 3.6}, {"branch": 2, "at": "q = (1/5, 0, 0)", "equivalent_wavevectors": 2, "frequency_cm-1": 29, "speed_km_per_s": 3.2, "lifetime_ps": 10, "percent_of_heat": 3.1}, {"branch": 3, "at": "q = (0, 1/5, 0)", "equivalent_wavevectors": 2, "frequency_cm-1": 46, "speed_km_per_s": 5.9, "lifetime_ps": 3.8, "percent_of_heat": 2.9}, {"branch": 3, "at": "q = (0, 0, 1/7)", "equivalent_wavevectors": 2, "frequency_cm-1": 52, "speed_km_per_s": 6.2, "lifetime_ps": 2.2, "percent_of_heat": 2.3}], "heat_capacity_weighted_anharmonic_linewidth_percent_of_frequency": 7.4, "cubic_forces_at_classical_thermal_displacements_percent_of_harmonic": 19, "four_phonon_percent_of_heat_carrying_phonons_scattering": 21, "tunnelling_percent_of_conductivity": 44}, "structure": {"cell": {"a": 7.544, "b": 9.538, "c": 6.074, "beta": 111.56}, "sites": [["Ag", "2a", 0, 0, 0], ["Zn", "2a", 0, 0.4287, 0], ["Zn", "4c", 0.2295, 0.737, 0.5351], ["C", "2b", 0, 0.0052, 0.5], ["C", "2b", 0, 0.4671, 0.5], ["C", "4c", 0.2295, 0.6998, 0.0417], ["O", "2b", 0, 0.6017, 0.5], ["O", "2b", 0, 0.8721, 0.5], ["O", "4c", 0.0673, 0.3997, 0.3649], ["O", "4c", 0.0803, 0.0729, 0.3785], ["O", "4c", 0.1774, 0.766, 0.1881], ["O", "4c", 0.2035, 0.265, 0.0952], ["O", "4c", 0.2189, 0.5636, 0.0276]], "relaxed_in": "r²SCAN", "starting_structure": "a calculated one from the Alexandria database"}, "ground_state": {"method": "r²SCAN", "program": "dft", "energy_above_hull_meV_per_atom": 35, "magnetic_order": "antiferromagnetic", "kind_of_order_is_decided_in_this_method": false}, "notes_on_the_results": {"notes": ["The force constants were fitted to the forces in 70 randomly displaced supercells, without the long-range forces of Born charges, which couldn't be calculated.", "The direction of the lowest principal value lies 22° from the normal to b and c.", "The conductivity would be 16% higher without four-phonon scattering, and unchanged in the relaxation-time approximation.", "Our own correction for the longest sound waves, which phono3py's mesh samples poorly, gives 11% of the conductivity.", "The grains' walls are taken to scatter every phonon. The conductivity in grains includes 0.63 W/(m K) of tunnelling, which was calculated again with the walls' scattering added to the modes' widths. The values by axis within one grain include tunnelling.", "Tunnelling isn't calculated again for the mean values without four-phonon scattering and with one isotope of each element, but is held at 0.62 W/(m K).", "By the fitted force constants, the lowest optical mode at Γ is 76 cm⁻¹, with 39% of its kinetic energy on Ag, 37% on Zn (25% on Zn2 and 11% on Zn1) and 23% on O; and the lowest mode of the waves that double the cell, at q = (1/2, 1/2, 0), is 62 cm⁻¹, moving the atoms mostly along c, with 46% of its kinetic energy on Ag, 25% on Zn (18% on Zn2) and 24% on O. A mode can be low because its atoms are heavy, so these shares needn't show which atom is held most loosely.", "At 600 K its phonons are strongly damped. Heat then also shifts their frequencies, which is left out, and can change the value by a third or more.", "A separate calculation of its harmonic spectrum, by frozen waves, found no imaginary mode at its own wavevectors.", "The remaining notes are on the crystal's structure and ground state.", "The crystal's relaxation began in space group R32 with 20 atoms in the primitive cell, and didn't keep that symmetry.", "The magnetic order is undecided, since the states that were compared may fill their orbitals differently.", "Against the structure on which the magnetic orders were first compared, the lowest one's relaxation shifts atoms by up to 0.25 Å.", "Without a U, the gap in r²SCAN of a compound with moments on an open d shell can be several times too narrow."]}, "run_times": {"this_property": ["Drawing of randomly displaced supercells: 5 s on 4 vCPUs (AMD EPYC).", "r²SCAN single point, 74 runs (spin-polarised): from 57 s (120 atoms, 12 k-points) to 8.6 min (200 atoms, 36 k-points) on 16 vCPUs (AMD EPYC), summing to 4.0 h.", "PBEsol+U single point, 2 runs (40 atoms, 24 k-points, spin-polarised): 30 to 31 s each on 4 vCPUs (AMD EPYC).", "PBEsol+U single point, 2 runs: 16 s (20 atoms, 420 k-points) and 33 s (40 atoms, 256 k-points) on 16 vCPUs (AMD EPYC).", "PBEsol+U search for the lowest filling of the orbitals (40 atoms, 9 k-points, spin-polarised, light settings): 38 s on 4 vCPUs (AMD EPYC).", "PBEsol+U relaxation, 2 runs (40 atoms, 108 k-points, spin-polarised, 8 steps): 80 s to 3.0 min each on 16 vCPUs (AMD EPYC).", "PBEsol+U single point with band energies (20 atoms, 420 k-points, bands at 329 k-points): 39 s on 16 vCPUs (AMD EPYC).", "phono3py and FourPhonon, phonon Boltzmann transport with three-phonon scattering and randomly sampled four-phonon processes, after a fit of force constants to given forces (20 atoms, 350 three-phonon q-points): 16 min on 16 vCPUs (AMD EPYC).", "Together these used 70 vCPU-hours."]}}